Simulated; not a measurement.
{"formula": "PtSe2", "space_group": "P-3m1", "property": "pair of antisites", "of": {"defect": "Pt and Se on each other's sites", "charge": 0}, "method": {"name": "r²SCAN+rVV10 supercell, relaxed in a fixed cell", "program": "dft", "known_error": "It wasn't checked against measurement; in seven tests a larger cell changed it by up to 0.34 eV, and may change it by more where the two atoms aren't neighbours or leave their sites."}, "notes": ["Two nearby atoms of unlike elements, from among Pt and Se, were exchanged in a supercell of 54 atoms that repeats every 11.2 Å, and all atoms were relaxed in the fixed cell.", "The values leave out spin–orbit coupling."], "caution": "Some of these results are doubtful; see the notes after them.", "structure": {"cell": {"a": 3.729, "c": 5.271}, "sites": [["Pt", "1a", 0, 0, 0], ["Se", "2d", "1/3", "2/3", 0.2464]], "relaxed_in": "r²SCAN+rVV10", "starting_structure": "a measured one from the Crystallography Open Database"}, "values": {"energy_to_exchange_two_nearby_atoms_eV": 2.73}, "ground_state": {"method": "r²SCAN+rVV10", "program": "dft", "energy_above_hull_meV_per_atom": 0, "magnetic_order": "none"}, "notes_on_the_results": {"notes": ["The pair is Pt–Se (2.51 Å), whose exchange takes 2.73 eV.", "The mean distance to the atoms that were nearest to each site goes from 2.51 to 2.69 Å with Se on Pt's site and from 2.51 to 2.59 Å with Pt on Se's site. The distances that shorten by 0.4 Å or more, to under 3.6 Å, are 1 Pt–Se from 3.43 to 2.77 Å and 2 Pt–Se from 3.43 to 3.01 Å.", "A learned potential (PET-OMat) gave DFT its first guess, and found no other low minimum by pushing the atoms around this pair, leaving aside any in which it goes back. The relaxation kept any symmetry that the pair has, which may be all that stops its atoms from going back."]}, "run_times": {"this_property": ["The learned potential PET-OMat, relaxations of a supercell with an antisite pair (54 atoms, 1 defect position): 28 s on 16 vCPUs (Intel Xeon).", "r²SCAN+rVV10 relaxation in a fixed cell, 2 runs (54 atoms, 16 k-points): 8.5 min (5 steps) and 9.2 min (6 steps) on 16 vCPUs (AMD EPYC).", "r²SCAN+rVV10 single point, 3 runs (54 atoms): from 2.7 min (16 k-points, spin-polarised) to 11 min (162 k-points) on 16 vCPUs (AMD EPYC), summing to 16 min.", "r²SCAN+rVV10 single point, 2 runs (3 atoms): 7 s (288 k-points) and 18 s (2,916 k-points) on 4 vCPUs (Intel Xeon).", "Together these used 9.2 vCPU-hours.", "Its runs, timed or not, include those on the perfect crystal."]}}